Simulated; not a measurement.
{"formula": "Cu2MnGe", "space_group": "P4/mmm", "property": "magnetic ground state among collinear orders", "method": {"name": "r²SCAN", "program": "dft", "known_error": "On metals of V to Ni other than oxides and halides in our tests, it told rightly whether a magnet has a net moment or is an antiferromagnet in 82 of 96, made strong magnets' net moments 14% too large on average, and gave moments to 13 of 22 that have no magnetic order. Its competing phases and elements may have used any of our builds. Put on one zero, their energies agreed within 0.13 meV per atom in nine of ten, but about one magnetic run in fifty ended in another state."}, "notes": ["The moments are spins alone, and a site's is that within a sphere whose radius is about 0.4 of its atom's shortest bond.", "Plain r²SCAN's moments in the antiferromagnetic metals that we tested were about right where the measured ones are large, but 1 to 2 μB too high where those are about 2 μB or less. Plain r²SCAN also gives moments, small or large, to many metals that have no magnetic order."], "caution": "Some of these results are doubtful; see the notes after them.", "values": {"magnetic_order": "antiferromagnetic", "kind_of_order_is_decided_in_this_method": true, "net_moment_μB_per_formula_unit": 0.0, "site_moments_μB": {"Mn": [3.59, -3.59]}, "list_of_orders": [{"order": "the ground state's order (spins opposed in all of the Mn–Mn pairs at 3.68 Å and none at 3.84 Å)", "energy_meV_per_magnetic_atom": -124}, {"order": "spins opposed in none of the Mn–Mn pairs at 3.68 Å and all at 3.84 Å", "energy_meV_per_magnetic_atom": -62}, {"order": "parallel spins", "energy_meV_per_magnetic_atom": 0}, {"order": "spins opposed in half of the Mn–Mn pairs at 3.68 Å and none at 3.84 Å", "energy_meV_per_magnetic_atom": 21}]}, "measured": ["Measured on Cu2MnGe (tetragonal): saturation moment per atom 0.71 μB (printed as average moment per Mn atom)."], "structure": {"cell": {"a": 3.695, "c": 3.801}, "sites": [["Cu", "2e", 0, 0.5, 0.5], ["Mn", "1a", 0, 0, 0], ["Ge", "1c", 0.5, 0.5, 0]], "relaxed_in": "r²SCAN", "starting_structure": "a calculated one from the Alexandria database"}, "ground_state": {"method": "r²SCAN", "program": "dft", "energy_above_hull_meV_per_atom": 14}, "notes_on_the_results": {"notes": ["By their coarse meshes of k-points, the list's energies can be several meV off.", "Spins are opposed in all of the Mn–Mn pairs at 3.70 Å and in none at 3.80 Å. The spins form alternating (110) layers, 2.6 Å apart.", "This is the lowest state found from six collinear starts. The list's distances and energies, per Mn, are from rougher runs with fewer k-points, on the structure relaxed from parallel spins. With the two compared states relaxed and with the full k-points, this state lies 131 meV per Mn below parallel spins. The list leaves out further states, from +23 up."]}}